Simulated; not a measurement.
{"formula": "Ta2Co2AlSb", "space_group": "I-42d", "property": "quasiparticle band gap", "method": {"name": "G₀W₀ from r²SCAN with the DFT code's correction for the incomplete basis, without phonons or spin–orbit coupling, but for the values that name the coupling", "program": "The DFT code, with the basis correction from", "known_error": "In our tests on 9 compounds of Fe, Co or Ni, G₀W₀ from r²SCAN with the basis correction and the self-energy's diagonal alone missed 9 measured band gaps by 0.3 eV on average (by 35% in the median) and by 0.4 at worst, and was too wide in 8 and too narrow in 1. Spin–orbit coupling was included in 7 of those tests."}, "notes": ["If the gap lies between d levels of Co, it is among the least sure in GW, and can change by over 0.5 eV with the functional that GW starts from.", "For the gap with spin–orbit coupling, each band edge is moved as the coupling moves it in r²SCAN.", "Coordinates of k are in the reciprocal axes of the conventional cell.", "The remaining notes are on the crystal's structure and ground state.", "r²SCAN puts the magnetic metals Cr, Fe and Co too low in energy beside many of their compounds, so one that has been made can seem unstable, most of all where that element is among its competing phases."], "caution": "Some of these results are doubtful; see the notes after them.", "values": {"band_gap_eV": 1.22, "gap_type": "direct, or nearly so", "valence_top_at": "Γ", "conduction_bottom_at": "Γ", "least_direct_gap_eV": 1.22, "numerical_error_eV": 0.25, "quasiparticle_weight_at_valence_top": 0.74, "quasiparticle_weight_at_conduction_bottom": 0.71, "gap_between_the_same_states_in_r²SCAN_eV": 1.11, "gap_between_the_same_states_with_bare_exchange_eV": 5.3, "band_gap_with_spin_orbit_eV": 1.16, "least_direct_gap_with_spin_orbit_eV": 1.16}, "structure": {"cell": {"a": 5.818, "c": 11.63}, "sites": [["Ta", "8c", 0, 0, 0.2434], ["Co", "8d", 0.2466, 0.25, 0.125], ["Al", "4a", 0, 0, 0], ["Sb", "4b", 0, 0, 0.5]], "relaxed_in": "r²SCAN", "starting_structure": "a calculated one from the Open Quantum Materials Database"}, "ground_state": {"method": "r²SCAN", "program": "dft", "energy_above_hull_meV_per_atom": 51, "band_gap_eV": 1.11, "band_gap_with_spin_orbit_eV": 1.05, "magnetic_order": "none"}, "notes_on_the_results": {"notes": ["Other k-points, in another valley or along a flat band, lie so near an edge in energy that whether the gap is direct is too close to tell. Taken at face value, the conduction band is 0.02 eV higher at the zone-boundary point k = (0, 0, 1) than at Γ.", "On 64 k-points, with the screening and the empty bands cut off at 100 eV, G₀W₀'s gap is an unconverged 1.56 eV between the final edge states. Extrapolating the mesh, from 32 and 64 points, changes that by 0.00 eV. The DFT code's own correction for the incomplete basis, taken from two further runs on that finer mesh, one without it and one with it and with the program's own choice of bands and screening cutoff, changes it by −0.34 eV. The numerical error is about ±0.25 eV, mostly from the basis. The basis's share of that error isn't measured for this crystal, but is taken as 40% of the correction, and at least 0.25 eV.", "The compact d levels of Co converge very slowly with the basis in GW, so where they form a band edge, the gap rests on the DFT code's correction for that basis, and may be off by a few tenths of an eV. Its accuracy isn't established for Co, where the error may be larger.", "As is usual, this G₀W₀ takes only the self-energy's diagonal, and linearises the quasiparticle equation. The weights Z are from the runs without the basis correction.", "The DFT code gives the quasiparticle levels and their correction for the basis, and our own scripts extrapolate them in k-points and interpolate them onto a denser mesh of k-points."]}, "run_times": {"this_property": ["G₀W₀@r²SCAN quasiparticle energies with their ground state (12 atoms, 32 k-points, 525 bands, 100 eV screening cutoff): 78 s on 4 vCPUs (Intel Xeon).", "G₀W₀@r²SCAN quasiparticle energies with their ground state (12 atoms, 4×4×4 k-mesh, 525 bands, 100 eV screening cutoff): 40 s on 16 vCPUs (AMD EPYC).", "r²SCAN single point with band energies, 2 runs (12 atoms, 75 k-points): 13 s (bands at 10 k-points) and 17 s (bands at 1 k-point) on 4 vCPUs (Intel Xeon).", "G₀W₀@r²SCAN quasiparticle energies without the basis correction, with their ground state (12 atoms, 4×4×4 k-mesh, 525 bands, 100 eV screening cutoff): 43 s on 16 vCPUs (Intel Xeon).", "G₀W₀@r²SCAN quasiparticle energies with the basis correction, with their ground state (12 atoms, 4×4×4 k-mesh, 364 bands, 100 eV screening cutoff): 56 s on 16 vCPUs (Intel Xeon).", "r²SCAN+SOC single point with band energies (12 atoms, 75 k-points, with a search for the band edges over many further k-points): 17 s on 16 vCPUs (AMD EPYC).", "Together these used 49 vCPU-minutes."]}}